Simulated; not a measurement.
{"formula": "UMoC2", "space_group": "Pnma", "property": "magnetic ordering temperature, exchange couplings and magnons", "method": {"name": "r²SCAN linear response, with a classical Monte Carlo", "program": "The DFT code and UppASD 6.0.2"}, "notes": ["The spins are turned slightly, with all the electrons free to relax, and the energy is mapped on E = −Σ J e·e over pairs of unit vectors, so a positive J favours parallel spins.", "The response is on a k-mesh of 256 points, with 332 empty bands and a smearing of 0.1 eV.", "The Curie–Weiss temperature is much rougher than an ordering temperature, and can have the wrong sign where couplings compete.", "The remaining notes are on the crystal's structure and ground state.", "A partly filled 5f shell has several states in r²SCAN, and a calculation can end in one that is up to 0.1 eV per atom above the lowest, with another gap and another ranking of the magnetic orders. In our tests, r²SCAN's volumes for metals with moments on uranium ran from 4% too small to 7% too large. In our tests against measurement, r²SCAN bound uranium's carbides too weakly, by 0.05 to 0.3 eV per atom, and most where they have least carbon.", "DFT can miss strong correlation in the 5f bands of uranium, so the real states at the Fermi level may be quite different.", "r²SCAN can give a metal moments that are too large, or that the real one lacks, and can choose the wrong order."], "caution": "Some of these results are doubtful; see the notes after them.", "values": {"neel_temperature_K": null}, "structure": {"cell": {"a": 5.689, "b": 3.248, "c": 10.977}, "sites": [["U", "4c", 0.0791, 0.25, 0.1421], ["Mo", "4c", 0.4217, 0.25, 0.8986], ["C", "4c", 0.1656, 0.25, 0.7549], ["C", "4c", 0.2474, 0.25, 0.4915]], "relaxed_in": "r²SCAN", "starting_structure": "a measured one from the Crystallography Open Database"}, "ground_state": {"method": "r²SCAN", "program": "dft", "energy_above_hull_meV_per_atom": 0, "magnetic_order": "antiferromagnetic"}, "notes_on_the_results": {"notes": ["Because of the f moments of U, none of the figures below is given as a value.", "In this calculation it is a metal. Its spins are U 1.08 μB, with what they induce around them. Spin–orbit coupling is left out, and the functional describes the f moments of U badly, so what follows may be far from the truth.", "The chief couplings in meV, each with the first atom's number of such neighbours and how their spins lie: U–U +25.6 (2 at 3.25 Å, parallel), +4.5 (1 at 3.63 Å, parallel), +3.1 (1 at 3.63 Å, parallel), +2.8 (1 at 3.70 Å, opposed), +1.6 (1 at 3.70 Å, parallel), −4.0 (4 at 4.92 Å, half opposed), +1.1 (2 at 6.04 Å, parallel), +0.7 (2 at 6.04 Å, opposed), +2.4 (1 at 6.50 Å, parallel), +1.7 (1 at 6.50 Å, parallel). They are chosen by strength, number and nearness, and the strongest left out is U–U −1.6 (1 at 5.86 Å, parallel), −0.7 (1 at 5.86 Å, parallel).", "All of one atom's couplings add up to: U +66.1 meV. In such a sum each counts as positive where it favours this order. The model fades them out between 7 and 14 Å, and each sum is of the faded ones, though the chief couplings are given whole. Pairs that the crystal's symmetry relates have different couplings in this order, which no Heisenberg model on a rigid lattice would give. The couplings are therefore averaged, and then add up to: U +64.4 meV. In the model, parallel spins lie 5.8 meV per spin above this order, with the structure held.", "Cooled in UppASD, the model ends in a spiral or canted state, 1.4 meV per spin below this order. That gain is 4.2% of the cooled state's energy. In that state the U–U pairs at 3.70 Å that are parallel in this order have a mean cosine of −0.74, and the U–U pairs at 4.92 Å that are parallel in this order have a mean cosine of −0.74. That is for the averaged couplings. With those that were calculated, a small turn lowers this order's energy.", "In a classical Monte Carlo (UppASD) the cooled state orders at 112 K, against 259 K in mean field. That state isn't the collinear order that was calculated. Couplings from small turns may not hold so far from the calculated order, so they suggest only that turning some spins would lower it. Moments this small change their size as they turn, which the model leaves out, so the temperatures may be wrong by a factor of two or more. The Curie–Weiss temperature is +204 K.", "The remaining notes are on the crystal's structure and ground state.", "The ground state's moments on uranium are the spins alone, without the orbital moments that spin–orbit coupling brings. The real moments on uranium, and their order, may be quite different, and in many such metals they vanish.", "Spin–orbit coupling takes the ground state's density of states at the Fermi level from 0.61 to 0.76 per eV per atom."]}, "run_times": {"this_property": ["r²SCAN single point (32 atoms, 48 k-points, spin-polarised, light settings): 29 s on 16 vCPUs (AMD EPYC).", "r²SCAN single point with exchange couplings (32 atoms, 256 k-points, spin-polarised): 4.1 h on 32 vCPUs (Intel Xeon).", "UppASD, classical Heisenberg Monte Carlo temperature scan with the model's ground state (8 spins and 936 couplings per cell, supercells of some thousands of spins): 58 s on 16 vCPUs (AMD EPYC).", "Together these used 131 vCPU-hours."]}}